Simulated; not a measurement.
{"formula": "BaCO3", "space_group": "Pnma", "property": "point defect", "of": {"defect": "Y on Ba's site"}, "method": {"name": "r²SCAN supercell at one k-point, searched from several starting structures in PBEsol, relaxed in VASP, given its energies by single points in our DFT code, corrected for its size, and set against HSE06's band edges", "program": "VASP 6.6.1 for the supercells' structures, with our DFT code for their energies, our DFT code for the band edges and the permittivity, and pydefect 0.10.1 for the correction", "known_error": "Twenty donors' levels were 0.15 eV from measured ones on average, but the seven deeper than 0.1 eV were 0.4 off and the worst 1.4; formation energies were 0.5 eV off for Schottky and Frenkel pairs, nearly all in halides, and a like calculation of neutral oxygen vacancies was 0.8 eV off. All those tests but the oxygen vacancies' had VASP's energies for the supercells, and not our DFT code's. The cells weren't relaxed again in our DFT code, which would usually change the energies only slightly."}, "notes": ["Charges from +1 to −1 were calculated, in a supercell of 80 atoms whose images lie 11.0 Å apart. There, at one mean-value k-point, away from Γ, VASP relaxed twelve defect structures with PBEsol, and then, with r²SCAN, the best at each charge that the defect held. A relaxation stops, often at its first step in the second functional, once it is predicted to gain under 4 meV more in the first or 8 meV in the second, and that gain is counted. One that runs out of steps may have up to 50 meV left. The size correction (after Kumagai and Oba) uses a static permittivity of 6.9 to 7.8 by axis.", "Only the nearest neighbours are listed, so longer bonds may be left out. Where Y has a partly filled d shell, its levels are less sure, since r²SCAN misplaces such a shell. HSE06 often makes so wide a gap too narrow, by a few tenths of an eV or, in the widest, by over 2 eV, so levels may lie further from one edge or both than is given, and one just inside the true gap may be missed. The edges' error also passes into the formation energies of charged states, and of those with a shallow or localised carrier.", "The remaining notes are on the crystal's structure and ground state.", "The gap in r²SCAN is typically 20 to 30% too narrow, by our tests."], "caution": "Some of these results are doubtful; see the notes after them.", "structure": {"cell": {"a": 6.396, "b": 5.332, "c": 8.948}, "sites": [["Ba", "4c", 0.2458, 0.25, 0.0838], ["C", "4c", 0.0823, 0.25, 0.7441], ["O", "4c", 0.0892, 0.25, 0.6001], ["O", "8d", 0.0825, 0.0406, 0.8163]], "relaxed_in": "r²SCAN", "starting_structure": "a measured one from the Crystallography Open Database"}, "values": {"host_band_gap_eV": 6.27, "stable_charges": null, "transition_levels": [{"charges": "+1/0", "above_valence_band_eV": null, "below_conduction_band_eV": null}, {"charges": "0/-1", "above_valence_band_eV": null, "below_conduction_band_eV": null}], "formation_energy_with_fermi_level_at_valence_band_top_eV": {"+1": -2.23, "0": null, "-1": 7.35}, "formation_energy_with_fermi_level_in_mid_gap_eV": 0.91, "growth_for_these_energies": {"favours_the_defect": "most", "chemical_potentials_from_elements_at_0_K_eV": {"Y": -6.52, "Ba": -5.25}, "in_equilibrium_with": ["elemental C", "solid Y₂O₂(CO₃) (structure by analogy)", "solid Y₂(CO₃)₃ (structure by analogy)"]}, "unpaired_electrons": {"+1": 0, "0": 1, "-1": 0}}, "ground_state": {"method": "r²SCAN", "program": "our DFT code", "energy_above_hull_meV_per_atom": 0, "magnetic_order": "none"}, "notes_on_the_results": {"notes": ["Aligned by the mean electrostatic potential, HSE06's valence-band top lies 0.88 eV below r²SCAN's, and its conduction-band bottom 0.43 eV above r²SCAN's, whose gap is 4.96 eV with the supercell's settings. Unless it is said below, a deep level stays put while those edges move, so its depth changes by that edge's shift.", "The formation energies and levels are from single points in our DFT code with r²SCAN, at the same k-point, on the structures that VASP relaxed: the perfect cell's and the defect's at charges of +1, 0 and −1, and also as the trapped electron distorts it. The elements' energies are our DFT code's too, as the chemical potentials are. The structures, the spins, the orbitals that decide which states count and the relaxation that follows a capture are VASP's. So are r²SCAN's own gap and band edges above.", "The charges' crossing (+1/−1) lies 4.79 eV above the valence-band top.", "At a charge of +1, it has 9 O at 2.41 to 2.61 Å and 3 C at 2.91 to 2.97 Å, where Ba had 9 O at 2.74 to 2.87 Å and 3 C at 3.22 Å. At a charge of −1, it has 8 O at 2.22 to 2.78 Å and 3 C at 2.71 to 3.20 Å, where Ba had 9 O at 2.74 to 2.87 Å and 3 C at 3.22 Å (of which 1 O is now 3.09 Å away), and 2 C atoms have moved 0.8 Å off their sites. At a charge of 0 the defect has the localised electron. 39% of its orbital is on one C, with 52% in all on three O nearby. The C's 3 bonds to O, of 1.29 Å, lengthen by between 0.07 and 0.10 Å. The C moves 0.35 Å out of the plane of those three.", "The following capture's numbers are only for information, and aren't settled, since the energy of one of its two charges isn't. At a charge of 0 the defect can capture a hole from the valence-band top, which frees 4.56 eV. The atoms then move, by 4.8 amu^½ Å in mass-weighted distance, and give 2.68 eV to phonons, so the emission peaks at 1.88 eV. Of that relaxation, 0.43 eV is the correction for the cell's size, mostly for the ions' polarisation beyond it. The motion and its forces are only those within the cell. By the forces that set off that motion, the phonons' mean energy is 94 meV, and so the Huang–Rhys factor is 29. That makes the band 1.18 eV wide at half its height in the cold, and 1.21 eV at 300 K. The two states' parabolas cross 0.33 eV up, which is the classical barrier to capture without light. Any error in HSE06's gap passes into these energies.", "At a charge of 0 the electron is loosely trapped. In our tests such ones came out up to 1.1 eV deeper than in HSE06, so that charge's energy and levels aren't settled.", "These numbers aren't settled, and are only for information. The charges that came out stable are +1, 0 and −1. With the Fermi level at the valence-band top, the formation energy came out at 2.33 eV at a charge of 0. A localised carrier's energy is from an orbital of the distorted cell without it, and moves with its band edge from r²SCAN to HSE06. Counted from the valence-band top, the runs put the level (+1/0) at 4.56 eV and the level (0/−1) at 5.02 eV.", "O₂ is taken as no richer than at 1000 K and 1 bar, and all else is at 0 K. With the Fermi level less than 2.23 eV above the valence-band top its energy is below zero, so it would form until it had pushed the Fermi level back."]}, "run_times": {"this_property": ["Our DFT code, r²SCAN single point, 6 runs: from 11 s (20 atoms, 36 k-points) to 52 s (80 atoms, 1 k-point, charged cell) on 4 vCPUs, summing to 3.5 min.", "Our DFT code, HSE06 single point (20 atoms, 24 k-points): 39 s on 16 vCPUs (AMD EPYC).", "Our DFT code, r²SCAN single point with band energies, 2 runs (20 atoms, 90 k-points): 13 s (bands at 4 k-points) and 22 s (bands at 14 k-points) on 4 vCPUs.", "Our DFT code, r²SCAN DFPT Γ-point phonons, permittivity and Born charges with their ground state (20 atoms, 36 k-points, further k-points of its own for the field's response): 31 s on 16 vCPUs (AMD EPYC).", "pydefect, finite-size charge corrections, 21 runs: 2 to 5 s each on 4 vCPUs, summing to 58 s.", "Its runs, timed or not, include those on the perfect crystal, and any on an element, but not those behind its hull of competing phases."]}}